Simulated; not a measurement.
{"formula": "Ag2PdF7", "space_group": "C2/c", "property": "magnetic ground state among collinear orders", "method": {"name": "r²SCAN", "program": "dft", "known_error": "On insulators without a U in our tests, it told rightly whether a magnet has a net moment or is an antiferromagnet in 124 of 135, missed measured ordered moments by 0.4 μB on average, and gave an order to 9 of 22 that really have none. Its competing phases and elements may have used any of our builds. Put on one zero, their energies agreed within 0.13 meV per atom in nine of ten, but about one magnetic run in fifty ended in another state."}, "notes": ["The moments are spins alone, and a site's is that within a sphere whose radius is about 0.4 of its atom's shortest bond.", "A label such as F1 counts that element's sites, in the structure's order."], "caution": "Some of these results are doubtful; see the notes after them.", "structure": {"cell": {"a": 10.653, "b": 7.364, "c": 9.166, "beta": 121.81}, "sites": [["Ag", "8f", 0.1642, 0.1305, 0.2032], ["Pd", "4e", 0, 0.6798, 0.25], ["F", "4e", 0, 0.1836, 0.25], ["F", "8f", 0.0294, 0.3152, 0.9753], ["F", "8f", 0.1562, 0.1454, 0.8159], ["F", "8f", 0.1572, 0.4945, 0.8162]], "relaxed_in": "r²SCAN", "starting_structure": "a calculated one from the Alexandria database"}, "values": {"magnetic_order": "ferromagnetic", "kind_of_order_is_decided_in_this_method": false, "net_moment_μB_per_formula_unit": 1.0, "magnetisation_T": 0.076, "site_moments_μB": {"Ag": 0.27, "Pd": 0.04, "F1": 0.17, "F4": 0.03}, "list_of_orders": [{"order": "parallel spins", "energy_meV_per_magnetic_atom": 0}, {"order": "spins opposed in none of the bridged Ag–Ag pairs at 4.00 Å and all of the other Ag–Ag pairs at 4.01 Å", "energy_meV_per_magnetic_atom": 0.3}, {"order": "spins opposed in half of the bridged Ag–Ag pairs at 4.00 Å and none of the other Ag–Ag pairs at 4.01 Å", "energy_meV_per_magnetic_atom": 0.6}]}, "ground_state": {"method": "r²SCAN", "program": "dft", "energy_above_hull_meV_per_atom": 63}, "notes_on_the_results": {"notes": ["By their coarse meshes of k-points, the list's energies can be several meV off.", "The magnetic order is undecided, since the lowest states are too close to rank with confidence. One of them has opposed spins and no net moment, and the values are for another. The pairs that F bridges at over 140° are Ag–F–Ag at 4.02 Å (158°).", "This is the lowest state found from 16 collinear starts. The list's distances and energies, per Ag, are from rougher runs with fewer k-points, on the structure relaxed from parallel spins. With the full k-points, and relaxed only where that promised a gain, the best other state lies 0.3 meV per Ag higher. The list leaves out further states, from +1.3 up.", "Where a spin is spread over several atoms, as here, the gap in r²SCAN was typically about half of HSE06's in our tests."]}}